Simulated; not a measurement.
{"fragment": "Si3H8", "formula": "Si3H8", "covered_by": "Ru*, 16 in the cell, or 16.5 a nm²", "face": "CsCl-type RuSi(110)", "about": "Part of a network of reactions for the thermal atomic layer deposition of RuSi on itself. The slab was cut from the crystal at rev-vdW-DF2's lattice (a = 2.931 Å), and is 6.3 Å thick, with its lowest 50% of atoms held and Ru and Si outermost. In rev-vdW-DF2 it had the lowest surface energy of 8 endings of 5 low-index faces that aren't polar, each in its smallest cell, at chemical potentials midway between those of the film's equilibria with its two neighbouring solids. In rev-vdW-DF2's tests of this slab with Cl, CO and an adatom, a finer k-mesh than the energies' moved an energy of adsorption by up to 0.03 eV (1.5%), a wider cell (where the site was the same) by 0.02 eV (1.1%), and more held layers by 0.04 eV (2.2%), where the percentages are of those energies' mean size. The film is taken to be this form of the crystal, though it may grow in another, or be amorphous.", "method": "Plane-wave PAW DFT in our DFT code. rev-vdW-DF2 made the structures and vibrations, from starts that learned potentials proposed, and r²SCAN+rVV10, optB88-vdW and RPBE are single points on those structures. optB88-vdW is close kin to rev-vdW-DF2, so their agreement shows little. RPBE has no dispersion, so it binds large fragments too weakly, to the slab and to each other. A star marks what is adsorbed. Energies are electronic, with no zero-point energy unless they say so. PET-MAD ran with D3 dispersion. The slab is Ru32Si32, with its lowest 32 atoms held, in a cell of 0.97 nm² by 27.5 Å, with a dipole correction. Its k-mesh is 2×2 shifted for structures and 3×3 for energies, which are extrapolated from a Gaussian smearing of 0.2 eV. Each energy had a search for lower electronic states. rev-vdW-DF2's also tested for a magnet, and the other methods have spin only where it found one. But r²SCAN+rVV10, which favours magnets, was tried with spin on this layer in any case. In a bond or a structure the slab's atoms are marked (s) and the layer's (l), and z is from the slab's highest atom under the layer alone. Atoms count as bonded within 1.22 times the sum of their covalent radii plus 0.1 Å, and hollows of different stacking aren't told apart. The layer serves as the surface. Its atoms stay near their places in the lowest arrangement found in which all touch the slab, and none of the slab's moves by over about 1.8 Å. Each energy is taken against that layer alone. Whatever the equation names is added to the whole layer. Whether such a layer would form, or last at a process's temperature, isn't tested here.", "the_layer_alone_in_rev-vdW-DF2": {"copies_by_their_bonds": {"Ru to 2 Ru and 2 Si": 8, "Ru to 2 Ru": 8}, "contacts_of_bonding_length_between_copies": {"Ru–Ru": 44}}, "known_errors": ["Against 9 binding energies of H, O and small molecules on Ru, Rh and Ir, derived from measurements, the mean absolute error was 0.33 eV (29% of the mean size) in rev-vdW-DF2, 0.49 (43%) in r²SCAN+rVV10, 0.33 (29%) in optB88-vdW and 0.29 (25%) in RPBE. In rev-vdW-DF2, all of them were too strong. RPBE's error is mostly that of NH₃ and two alkanes, which it binds too weakly or not at all. In rev-vdW-DF2, 7 differences between them of over 0.2 eV (0.61 on average) were 25% off, and 100% had the right sign. So rev-vdW-DF2 missed our pass mark (0.2 eV and 25%, with differences under 50% off and 85% right in sign). Trends between faces are barely tested. No measured case had a halogen, a precursor or a large ligand, or was on Mo or a compound.", "That check is of clean faces. Among spectators only two values were checked, water's binding among O on Ru and CO's barrier to burning among O on Rh (with 0.44 of a layer, against the measured 0.5), and the mean absolute error was 0.18 eV (20% of the mean size) in rev-vdW-DF2, 0.33 (37%) in r²SCAN+rVV10, 0.18 (21%) in optB88-vdW and 0.27 (30%) in RPBE. These are too few for a pass.", "A lower arrangement may exist. A fragment that is no step's reactant has seldom had such a start.", "Of 161 random states and tops on covered faces, a search twice as long from another seed found one lower by over 0.1 eV for 29 (18%), by 1.12 eV at most, and only a higher one for 25. It found one for 1 of the 2 that had none.", "In 14 random cases with no spin in the narrower cells, VASP's r²SCAN+rVV10 gave the saddles' heights over their two ends within 0.008 eV of this program's on average (1.0% of their mean size), and 0.04 eV at worst."], "search": "The learned potential PET-MAD relaxed 112 starts. The starts brought the free molecule down onto the layer, so a lower form may lie behind a barrier. Another learned potential relaxed the lowest again, with more starts. DFT relaxed 2 of the proposed structures.", "outcome": "No minimum was found in which it and the layer both stay whole. In rev-vdW-DF2 the lowest of the starts that broke gave SiH2* + 2 SiH* + 4 H*.", "run_times": ["a search for a fragment's layers with the learned potential PET-MAD (84 atoms): 1,444 s on 16 vCPUs (AMD EPYC).", "anneals by molecular dynamics, and relaxations with a learned potential, and not DFT (80 atoms): 125 s on one shared H100.", "relaxations with a learned potential, and not DFT, 2 runs (80 to 91 atoms): 1 to 21 s each on one shared H100.", "rev-vdW-DF2 relaxation of a slab in our DFT code, 6 runs (80 to 91 atoms): 184 to 418 s each on 16 vCPUs (AMD EPYC, Intel Xeon).", "rev-vdW-DF2 single point on a slab in our DFT code, with a search for lower electronic states, 3 runs (80 atoms): 50 to 293 s each on 16 vCPUs (AMD EPYC, Intel Xeon).", "a search for a fragment's poses with the learned potential PET-MAD (91 atoms): 761 s on 16 vCPUs (Intel Xeon).", "r²SCAN+rVV10 single point on a slab in our DFT code, with a search for lower electronic states, 2 runs (80 atoms): 472 to 2,840 s each on 16 vCPUs (AMD EPYC, Intel Xeon).", "optB88-vdW single point on a slab in our DFT code, with a search for lower electronic states (80 atoms): 60 s on 16 vCPUs (AMD EPYC).", "RPBE single point on a slab in our DFT code, with a search for lower electronic states (80 atoms): 41 s on 16 vCPUs (AMD EPYC)."]}